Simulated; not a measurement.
{"formula": "KFeP2O7", "space_group": "P2_1/c", "property": "band gap", "method": {"name": "HSE06, without phonons or spin–orbit coupling", "program": "dft", "known_error": "In our tests on 44 magnetic insulators of 3d metals, HSE06 missed the measured gap, mostly an edge of absorption, by 0.7 eV on average, and was usually too wide."}, "notes": ["Excitations within a partly filled d shell can absorb light far below this gap.", "Coordinates of k are in the reciprocal axes of the conventional cell.", "The remaining notes are on the crystal's structure and ground state.", "r²SCAN+U can choose the wrong magnetic order, or give one to a crystal that really has none."], "structure": {"cell": {"a": 7.361, "b": 10.065, "c": 8.238, "beta": 106.59}, "sites": [["K", "4e", 0.1758, 0.1776, 0.0539], ["Fe", "4e", 0.2355, 0.5993, 0.2607], ["P", "4e", 0.1333, 0.5967, 0.8304], ["P", "4e", 0.4426, 0.6381, 0.6918], ["O", "4e", 0.0025, 0.0065, 0.2218], ["O", "4e", 0.0798, 0.7341, 0.7538], ["O", "4e", 0.1428, 0.5911, 0.0141], ["O", "4e", 0.3206, 0.6074, 0.5144], ["O", "4e", 0.3421, 0.562, 0.8164], ["O", "4e", 0.3588, 0.0808, 0.7677], ["O", "4e", 0.4533, 0.7155, 0.2416]], "relaxed_in": "r²SCAN+U (U = 2.5 eV on Fe)", "starting_structure": "a measured one from the Crystallography Open Database"}, "values": {"band_gap_eV": 4.04, "gap_type": "indirect, but nearly direct", "valence_top_at": "zone-boundary point k = (0.5, 0, 0)", "conduction_bottom_at": "zone-boundary point k = (0, 0, 0.5)", "least_direct_gap_eV": 4.06, "least_direct_gap_at": "zone-boundary point k = (0.5, 0, 0)", "sizes_of_the_largest_moments_within_atomic_spheres_μB": {"Fe": 4.09}}, "ground_state": {"method": "r²SCAN+U", "program": "dft", "energy_above_hull_meV_per_atom": 0, "band_gap_eV": 2.88, "magnetic_order": "antiferromagnetic"}, "run_times": {"this_property": ["HSE06 single point with band energies (44 atoms, 12 k-points, bands at 7 k-points, spin-polarised): 94 s on 16 vCPUs (AMD EPYC)."]}}